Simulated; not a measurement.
{"formula": "Ba3Hf2O7", "space_group": "I4/mmm", "property": "large polarons", "method": {"name": "r²SCAN, by Fröhlich's model and Feynman's solution of it, from the band masses, the Born charges and the vibrations at Γ", "program": "dft", "known_error": "In our tests on six simple semiconductors and halides, the electrons' coupling lay within 20% of the value that follows from measurements in five (listed by Devreese, arXiv:cond-mat/0004497) and was half of it in CuCl (whose measured phonon we took from memory), and holes, edges of d or f bands and compounds of Pb, Bi or Po weren't tested."}, "notes": ["Spin–orbit coupling is left out. Where an edge is made of the levels of Hf, other than s levels, it can change that carrier's mass severalfold, and the other values change with the mass.", "Masses are in electron masses, at the polar phonons' energy from each band edge, and α is the Fröhlich coupling. The model leaves out short-range forces, which can trap a carrier whatever its α.", "Here k is in the reciprocal vectors of the cell that is given.", "The remaining notes are on the crystal's structure and ground state.", "The gap in r²SCAN is typically 20 to 30% too narrow, by our tests."], "structure": {"cell": {"a": 4.174, "c": 21.812}, "sites": [["Ba", "2a", 0, 0, 0], ["Ba", "4e", 0, 0, 0.1861], ["Hf", "4e", 0, 0, 0.4032], ["O", "2b", 0, 0, 0.5], ["O", "4e", 0, 0, 0.3078], ["O", "8g", 0, 0.5, 0.0958]], "relaxed_in": "r²SCAN", "starting_structure": "a calculated one from the Materials Project"}, "values": {"electron_frohlich_coupling": 2.65, "electron_polaron_binding_meV": 174, "electron_polaron_mass_m_e": 1.6, "hole_frohlich_coupling": null, "hole_polaron_binding_meV": null, "hole_polaron_mass_m_e": null, "mean_longitudinal_polar_phonon_meV": 63}, "ground_state": {"method": "r²SCAN", "program": "dft", "energy_above_hull_meV_per_atom": 0, "magnetic_order": "none"}, "notes_on_the_results": {"notes": ["ε∞ is 4.16 and ε₀ is 30.1, and 1/ε∞ − 1/ε₀, as a mean over directions, is 0.206. The longitudinal polar modes that screen most lie between 48 and 81 meV.", "Electrons, at Γ: the conductivity mass is 0.72, and α uses ⟨√m⟩² = 0.76. Summed over the polar modes, α is 2.65, and with a mean phonon of 63 meV the length √(ħ/2mω) is 8.9 Å. The polaron is bound by 174 meV, and its mass is 1.6. With the band's anisotropy, the coupling adds to the polaron's mass, to first order, as α = 3.64 would in a round band. By direction and band, the masses run from about 0.38 to 19 or more, so one mass stands for them only roughly.", "Holes, at a point near k = (0.17, 0, 0): the conductivity mass is 2.0, and α uses ⟨√m⟩² = 2.2. Summed over the polar modes, α is 4.66, and with a mean phonon of 63 meV the length √(ħ/2mω) is 5.2 Å. The polaron is bound by 313 meV, and its mass is 9.0. With the band's anisotropy, the coupling adds to the polaron's mass, to first order, as α = 5.99 would in a round band. By direction and band, the masses run from about 0.85 to 6.2 or more, so one mass stands for them only roughly. The polaron's mass is unsure, since at so strong a coupling it rises steeply with any error in α, and the carrier may trap itself. None of these numbers for the holes counts as a value, since in r²SCAN another valley at the zone-boundary point k = (0.5, 0.5, 0), or a flat stretch of the band, lies within 0.05 eV of their edge, and the model leaves that out.", "Each band within 0.12 eV of an edge is calculated out to 0.4 Å⁻¹ from it, and interpolated smoothly between the calculated directions. The conductivity mass is from the carriers' mean squared speed in those bands, by Boltzmann's weights. Their kT is set to two fifths of the phonons' energy, so that a parabolic band's current would be carried at that energy.", "For the coupling and the range of masses, a band is taken as a parabola in each direction, which understates α and the polaron's mass where it flattens further out. Where it doesn't reach the phonons' energy, the parabola is fitted where it comes nearest to that, and is rough. In the coupling, a split-off band counts by its Boltzmann factor at 300 K, or is left out if it's over 0.04 eV away and flat in some direction. A polaron's mass is the conductivity mass times the factor that Feynman's whole solution gives for the ellipsoid that best fits its band."]}, "run_times": {"this_property": ["r²SCAN DFPT Γ-point phonons, permittivity and Born charges with their ground state (12 atoms, 64 k-points, 128-point k-mesh for the field's response in a reduced basis): 2.6 min on 16 vCPUs (AMD EPYC).", "r²SCAN single point with band energies, 15 runs (12 atoms, 64 k-points): from 5 s (bands at 5 k-points) to 73 s (bands at 169 k-points) on 4 vCPUs, summing to 3.7 min.", "r²SCAN single point with band energies (12 atoms, 64 k-points, bands at 99 k-points): 4 s on 16 vCPUs (AMD EPYC).", "Together these used 58 vCPU-minutes."]}}